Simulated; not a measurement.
{"formula": "Y12Ni6Pb", "space_group": "Im-3", "property": "surface energy and work function", "of": {"face": "(1 1 0)", "termination": "half a plane of Pb, with YNi at 0.81 Å beneath it as cut"}, "method": {"name": "r²SCAN on a slab", "program": "dft", "known_error": "In our r²SCAN tests on four faces of Fe and Ni, work functions were 0.25 to 1.0 eV too low, and Fe's mean surface energy matched measurement; other magnets' are untested."}, "notes": ["Those differ slightly, which adds to the error of any difference between the runs, and can by itself fail a check.", "The slab was started in the crystal's magnetic order, and no other was tried at the face.", "The surface stress is rough: in our test on one face of a metal, it went from 0.8 to 1.9 N/m with the mesh and the thickness.", "The cut leaves half of one plane on each side, and a face that ends in a whole plane can have very different values.", "The cut breaks 20.8 Y–Y (3.58 to 3.70 Å), 8.9 Y–Pb (3.50 Å), 5.9 Y–Ni (2.90 Å) and 1.5 Ni–Ni (2.34 Å) bonds per nm², for the two new faces together.", "The slab is bare and stoichiometric. A learned potential (PET-OMat) chose its cut and starting positions, from which r²SCAN relaxed it. A reconstruction may have been missed, and no other thickness was tried.", "The values leave out spin–orbit coupling."], "caution": "The crystal's structure or ground state is in some doubt; see the notes after the results.", "values": {"surface_energy_J_per_m2": 1.14, "work_function_eV": 3.5, "tensile_surface_stress_averaged_over_directions_N_per_m": 0.4, "outer_atoms_move_out_from_slab_middle_A": {"Pb": -0.28}}, "structure": {"cell": {"a": 9.753}, "sites": [["Y", "24g", 0, 0.1895, 0.3053], ["Ni", "12e", 0.1199, 0, 0.5], ["Pb", "2a", 0, 0, 0]], "relaxed_in": "r²SCAN", "starting_structure": "a calculated one from the Materials Project", "slab": {"atoms": 76, "thickness_A": 13.8, "surface_cell": {"a": 8.45, "b": 16.17, "gamma": 100.0}}}, "ground_state": {"method": "r²SCAN", "program": "dft", "energy_above_hull_meV_per_atom": 0, "magnetic_order": "ferromagnetic", "kind_of_order_is_decided_in_this_method": false}, "notes_on_the_results": {"notes": ["Another cut of this face gives 1.15 J/m², as the mean of its two sides.", "The remaining notes are on the crystal's structure and ground state.", "The magnetic order is undecided, since a rougher run with opposed spins, which are slight within the atomic spheres, ended near or below parallel spins and wasn't followed up. DFT often gives a metal weak moments that the real one lacks, so this one's may not be real."]}, "run_times": {"this_property": ["The learned potential PET-OMat, first guess at the structure, which DFT may not use (19 atoms): 10 s on 4 vCPUs (Intel Xeon).", "The learned potential PET-OMat, screening and relaxations of candidate slabs, 4 runs (at most 96 atoms): from 47 s (1 face) to 3.2 min (8 faces) on 16 vCPUs, summing to 6.3 min.", "r²SCAN relaxation in a fixed cell, 6 runs (spin-polarised, cell with vacuum): from 3.7 min (57 atoms, 16 k-points, 5 steps) to 72 min (76 atoms, 15 k-points, 14 steps) on 16 vCPUs, summing to 2.4 h.", "r²SCAN single point, 5 runs (spin-polarised, cell with vacuum): from 3.1 min (57 atoms, 36 k-points) to 11 min (38 atoms, 49 k-points) on 16 vCPUs, summing to 42 min.", "r²SCAN single point, 2 runs (19 atoms, spin-polarised): 3.8 min (504 k-points) and 5.1 min (490 k-points) on 16 vCPUs.", "r²SCAN single point (38 atoms, 280 k-points, spin-polarised): 19 s on one H100 GPU.", "r²SCAN single point (19 atoms, 476 k-points, spin-polarised): 17 min on 16 vCPUs (AMD EPYC).", "Together these used 57 vCPU-hours and 19 s of an H100.", "These runs were for 5 cuts of its faces together."]}}